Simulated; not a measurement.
{"formula": "CdTc2O8", "space_group": "P-3m1", "property": "refractive index and optical absorption", "method": {"name": "r²SCAN+rVV10 by independent particles, moved to HSE06's gap, without excitons, local fields, phonons or spin–orbit coupling", "program": "dft", "known_error": "In our tests on 54 crystals with direct gaps over 1.2 eV, it missed the refractive index measured below the gap by 3% on average, while Abbe numbers were about a quarter too high, and absorption near the edge was often only half the measured."}, "notes": ["Local fields would lower the index and the absorption most for light polarised perpendicular to its layers. In our tests on four layered semiconductors, that index less the one within the layers was 0.2 to 0.6 too high, so a large birefringence may be half the real one, and a small one many times too small or of the wrong sign.", "The onsets share the error of HSE06's gap. In our tests on 35 oxides of early transition metals to which it gave over 4 eV, HSE06's gap was always wider than the measured one, mostly an edge of absorption, by 1.0 eV on average.", "Coordinates of k are in the reciprocal axes of the conventional cell.", "The remaining notes are on the crystal's structure and ground state.", "The gap in r²SCAN+rVV10 is typically 20 to 30% too narrow, by our tests."], "values": {"refractive_index_at_long_wavelengths": 2.1, "electronic_permittivity": 4.42, "refractive_index_at_589_nm": 2.18, "refractive_index_at_589_nm_by_polarisation": {"across c": 2.18, "along c": 2.17}, "birefringence_at_long_wavelengths": 0.014, "birefringence_at_589_nm": 0.014, "abbe_number": 21, "onset_of_direct_absorption_at_1_per_μm_eV": 4.74, "onset_above_band_gap_eV": 0.03, "onset_of_direct_absorption_at_10_per_μm_eV": 4.76, "direct_absorption_at_589_nm_per_μm": 0, "efficiency_of_an_ideal_solar_cell_0.5_μm_thick_by_direct_absorption_percent": 0.0}, "structure": {"cell": {"a": 6.16, "c": 4.941}, "sites": [["Cd", "1a", 0, 0, 0], ["Tc", "2d", "1/3", "2/3", 0.344], ["O", "2d", "1/3", "2/3", 0.6859], ["O", "6i", 0.1798, 0.8202, 0.2388]], "relaxed_in": "r²SCAN+rVV10", "starting_structure": "a calculated one from the Open Quantum Materials Database"}, "ground_state": {"method": "r²SCAN+rVV10", "program": "dft", "energy_above_hull_meV_per_atom": 0, "magnetic_order": "none"}, "notes_on_the_results": {"notes": ["Every transition is moved up by 1.05 eV, which makes the least direct gap 4.74 eV, as in HSE06. The band gap in HSE06 is 4.71 eV, and without phonons nothing is absorbed between the two.", "The transition across r²SCAN+rVV10's least direct gap, at a point near k = (0, 0.25, 0.44), is weak: its Kane energy 2|p|²/m is 0.27 eV, as a mean over polarisations (0.40 across c and 0.00 along c). The first transition at that point whose mean Kane energy is 1 eV or more lies 0.81 eV higher. But absorption is strong just above that gap, so the transition across the least direct gap doesn't describe the edge.", "Up to 12 eV, the mean ε₂, smoothed by 0.1 eV, has peaks of 11 at 5.5 eV and 7.3 at 7.7 eV."]}, "run_times": {"this_property": ["HSE06 single point with band energies (11 atoms, 36 k-points, bands at 6 k-points): 12 s on 16 vCPUs (AMD EPYC).", "r²SCAN+rVV10 single point with independent-particle optics (11 atoms, 150 k-points, 94 bands, k·p interpolation between the k-points): 29 s on 4 vCPUs (AMD EPYC).", "r²SCAN+rVV10 single point with independent-particle optics (11 atoms, 150 k-points, 1 k-point for the optics, 30 empty bands): 21 s on 4 vCPUs (Intel Xeon).", "Together these used 6.5 vCPU-minutes."]}}